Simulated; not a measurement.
{"formula": "YMgRh", "space_group": "Pnma", "property": "electric field gradients and quadrupole couplings", "method": {"name": "r²SCAN", "program": "dft", "known_error": "In our tests on 74 crystals, 83 quadrupole couplings of various elements lay typically 10% from the measured ones, and within 25% four times in five, though small ones can be far off."}, "notes": ["The gradients are for atoms at rest. Vzz is the tensor's principal value of largest size. A coupling is the size of eQVzz/h, for the isotope's tabulated quadrupole moment Q (Stone, IAEA, INDC(NDS)-0833, 2021)."], "caution": "Some of these results are doubtful; see the notes after them.", "values": {"sites": {"Y": {"Vzz_1e21_V_per_m2": 3.5, "asymmetry": 0.14}, "Mg": {"Vzz_1e21_V_per_m2": -0.67, "asymmetry": 0.16, "Vzz_axis": "at 49° to its shortest bond (to Rh)", "isotope": "25Mg", "quadrupole_coupling_size_MHz": 3.21, "highest_NQR_line_MHz": 0.958}, "Rh": {"Vzz_1e21_V_per_m2": -5.57, "asymmetry": 0.34}}}, "structure": {"cell": {"a": 7.057, "b": 4.094, "c": 8.539}, "sites": [["Y", "4c", 0.0362, 0.25, 0.176], ["Mg", "4c", 0.1362, 0.25, 0.5574], ["Rh", "4c", 0.252, 0.25, 0.8689]], "relaxed_in": "r²SCAN", "starting_structure": "a calculated one from the Alexandria database"}, "ground_state": {"method": "r²SCAN", "program": "dft", "energy_above_hull_meV_per_atom": 0, "magnetic_order": "none"}, "notes_on_the_results": {"notes": ["At Y and Rh, a coarser mesh of k-points may change the gradient by up to a quarter, or by 0.04 × 10²¹ V/m² where it is small.", "The remaining notes are on the crystal's structure and ground state.", "Learned potentials relaxed some other structures of this formula and put them higher, and DFT didn't calculate them, so one may still be lower."]}, "run_times": {"this_property": ["r²SCAN single point with electric field gradients, 2 runs (12 atoms): 9 s (360 k-points) and 15 s (770 k-points) on 16 vCPUs (AMD EPYC)."]}}